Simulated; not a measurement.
{"formula": "Bi4CdS7", "space_group": "Cm", "property": "band gap", "method": {"name": "HSE06, without phonons or spin–orbit coupling, but for the values that name the coupling", "program": "dft", "known_error": "In our tests on 56 compounds of Tl, Pb or Bi, HSE06 without spin–orbit coupling missed the measured gap by 0.5 eV on average, and was usually too wide."}, "notes": ["HSE06's band edges were sought on its k-mesh, at points where the ground state's bands lie at or near their edges, and where its own levels pointed to a narrower gap. So a place that symmetry doesn't fix is usually taken from those bands, and is only rough.", "The change that spin–orbit coupling makes to the gap is from HSE06 made self-consistent with it.", "The gap with the coupling is the one to compare with measurement.", "In our tests on 16 gaps under 4 eV, HSE06 with the coupling was 0.2 eV narrower than measured on average, and it can be 1 eV narrower in an ionic crystal.", "Coordinates of k are in the reciprocal axes of the conventional cell."], "values": {"band_gap_eV": 1.71, "gap_type": "indirect, but nearly direct", "valence_top_at": "near k = (0, 0.26, 0.48)", "conduction_bottom_at": "zone-boundary point k = (1, 0, −0.5)", "least_direct_gap_eV": 1.74, "least_direct_gap_at": "zone-boundary point k = (1, 0, −0.5)", "band_gap_with_spin_orbit_eV": 0.91, "gap_type_with_spin_orbit": "indirect", "least_direct_gap_with_spin_orbit_eV": 0.95}, "structure": {"cell": {"a": 13.098, "b": 3.982, "c": 11.919, "beta": 105.36}, "sites": [["Bi", "2a", 0, 0, 0], ["Bi", "2a", 0.1424, 0, 0.4301], ["Bi", "2a", 0.3084, 0, 0.1533], ["Bi", "2a", 0.6599, 0, 0.7474], ["Cd", "2a", 0.894, 0, 0.5678], ["S", "2a", 0.0261, 0, 0.7715], ["S", "2a", 0.2746, 0, 0.6399], ["S", "2a", 0.3455, 0, 0.9448], ["S", "2a", 0.531, 0, 0.5316], ["S", "2a", 0.6598, 0, 0.0376], ["S", "2a", 0.7612, 0, 0.3671], ["S", "2a", 0.9605, 0, 0.2133]], "relaxed_in": "r²SCAN+rVV10", "starting_structure": "a calculated one from the Alexandria database"}, "ground_state": {"method": "r²SCAN+rVV10", "program": "dft", "energy_above_hull_meV_per_atom": 15, "band_gap_eV": 1.4, "band_gap_with_spin_orbit_eV": 0.65, "magnetic_order": "none"}, "run_times": {"this_property": ["HSE06 single point with band energies, 2 runs (12 atoms): 12 s (25 k-points, bands at 3 k-points) and 36 s (81 k-points, bands at 10 k-points) on 16 vCPUs (AMD EPYC).", "HSE06+SOC single point with band energies (12 atoms, 25 k-points, bands at 3 k-points): 91 s on 32 vCPUs (Intel Xeon).", "Together these used 61 vCPU-minutes."]}}